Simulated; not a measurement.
{"formula": "CaIrGa6", "space_group": "P4/mmm", "property": "orbital make-up of the electronic states", "method": {"name": "r²SCAN, with Löwdin's projections of the states", "program": "our DFT code", "known_error": "In our tests on 61 crystals, our DFT code and VASP agreed within 0.05 eV on a centre and 1 point on a share nine times in ten, but another choice of orbitals often changes a share by 10 to 60% of itself, and typically moves a centre by 0.1 eV, or by 0.3 for an early metal's d and 0.7 for a metal's p."}, "notes": ["Our DFT code projects the states on free atoms' orbitals, made orthogonal by Löwdin's method, and our own script averages over energy, so counts and shares are approximate.", "A shell's centre is the mean energy of the middle 80% of its filled states, over all its element's atoms, and its marks are the means around their 10% and 90% points. Its count includes its share of the bonds, so a formally empty shell has one too.", "Energies are from the Fermi level, and states are counted down to −12 eV, or −17 for Ga 4s and Ga 4p. A shell may have gaps between its marks, so its centre is a mean and needn't be a level. Weight in a distant band can pull a mark far out, and the centre too.", "Densities of states are of both spins, and are converged to about 5%, except beside narrow peaks and in dips. Those at the Fermi level are averaged over about 0.1 eV, so beside a steep edge they take in its tail.", "The rest of the states lies in shells that aren't named, such as most elements' outer s, or in no orbital, as between the atoms. Most metals' empty p shells aren't projected on, so their neighbours' counts and shares take in part of that weight.", "The empty d shell of Ca is projected on for the shares, and not for the counts.", "The d shell of Ca is wide enough to take in part of the neighbours' states, so its weight at the Fermi level can be too high.", "These states are calculated without spin–orbit coupling, which would split Ir 5d."], "structure": {"cell": {"a": 4.212, "c": 8.405}, "sites": [["Ca", "1a", 0, 0, 0], ["Ir", "1b", 0, 0, 0.5], ["Ga", "2h", 0.5, 0.5, 0.1443], ["Ga", "4i", 0, 0.5, 0.3314]], "relaxed_in": "r²SCAN", "starting_structure": "a calculated one from the Open Quantum Materials Database"}, "values": {"filled_shells": {"Ir 5d": {"electrons_per_atom": 8.2, "centre_eV": -2.89, "lower_mark_eV": -5.2, "upper_mark_eV": -1.1}, "Ga 4s": {"electrons_per_atom": 1.1, "centre_eV": -6.75, "lower_mark_eV": -10.0, "upper_mark_eV": -2.3}, "Ga 4p": {"electrons_per_atom": 2.2, "centre_eV": -3.65, "lower_mark_eV": -8.4, "upper_mark_eV": -0.7}}, "states_at_the_fermi_level_per_eV_per_atom": 0.3, "mean_states_per_eV_per_atom_in_ranges_from_the_fermi_level": {"−1.5 to 0 eV": 0.43, "−0.3 to 0 eV": 0.29, "0 to 0.3 eV": 0.31, "0 to 1.5 eV": 0.26}, "shares_at_the_fermi_level_percent": {"Ga 4p": 63, "Ir 5d": 14, "Ca 3d": 10, "Ga 4s": 9, "the rest": 4}, "states_at_the_fermi_level_per_eV_per_atom_of_its_element": {"Ca 3d": 0.23, "Ir 5d": 0.33, "Ga 4s": 0.037, "Ga 4p": 0.25}}, "ground_state": {"method": "r²SCAN", "program": "our DFT code", "energy_above_hull_meV_per_atom": 17, "magnetic_order": "none"}, "notes_on_the_results": {"notes": ["Within 1.5 eV of the Fermi level the density of states, per eV and atom and averaged over about 0.1 eV, is highest (0.57) at −1.20 eV. Within 1.5 eV of the Fermi level it is lowest (0.14) at +1.35 eV."]}, "run_times": {"this_property": ["Our DFT code, r²SCAN single point with density of states, 2 runs (8 atoms, 405 k-points, 2,048-point k-mesh for the density of states): 13 s each on 16 vCPUs (AMD EPYC).", "Of these, the runs added for the analysis of the shells (methods run: r²SCAN) used 3.5 vCPU-minutes.", "Of these, the runs added for the analysis of the Fermi level (methods run: r²SCAN) used 3.5 vCPU-minutes.", "A calculation may also rest on runs that weren't added for it."]}}